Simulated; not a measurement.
{"material": "amorphous Ta₀.₆Zn₀.₄O₁.₆₃N₀.₁₈ on Ge", "family": "amorphous insulators on silicon, germanium and other cubic channels", "design": {"channel": "Ge", "host": "Ta", "guest": "Zn", "share": 0.4, "nitrogen": 0.1}, "what": "one cell of amorphous Ta₀.₆Zn₀.₄O₁.₆₃N₀.₁₈", "formula": "Ta23Zn15N7O62", "method": "Quenched from the melt with the learned potential PET-MAD, which also gave the vibrations, and relaxed with its cell in r²SCAN (our DFT code). The gap with vibrations is from one snapshot, so its difference from the gap at rest is noisy. A gap is at Γ. It passes over one filled level for every 20 anions, and up to as many empty ones that are spread over fewer than ten atoms. The optical permittivity is from r²SCAN in VASP.", "check_against_measurements": {"summary": "This method failed its check, against internal photoemission from one group on 12 channels and photoemission from seven groups on silicon. Between channels, a change in the insulator's conduction edge over the channel's valence edge was 0.68 eV off (root mean square), where 0.5 was allowed and predicting no change gives 0.70. A change of insulator was 0.69 eV off for electrons, against 0.64, and 0.87 for holes, against 0.92. Without silica, both were about twice as far off as predicting no change. Against internal photoemission, the conduction edges of insulators other than silica lay 0.5 eV too low on silicon, on average, and 0.5 eV too high on germanium. Barriers for holes were 0.7 eV too high on average, and Al₂O₃'s and HfO₂'s on silicon 0.9 to 2.3 eV too high. Nine of the alloy channels weren't compared, SiGe among them. The channel's gap, which the barrier for electrons subtracts, is unchecked, as are the density, the permittivity and the bonds.", "properties": {}}, "caveats": ["By our own rule, a cell is partly crystallised if its cations' strongest Bragg peak is over half a perfect crystal's. Glassy ones have 0.15 to 0.4 of it, and some lie between.", "The hybrid's gaps of these glasses can miss those of real films by about 2 eV either way. Silica's is 9.9 eV against a measured 8.9 (Afanas'ev and Stesmans, 2000)."], "quench_ps": 14.1, "partly_crystallised": false, "density_g_cm3": 6.932, "optical_permittivity_zz": 4.037, "gap_ev": {"r2scan": 3.584, "hse06": 4.556, "dielectric_dependent_pbe0": 5.295, "dielectric_dependent_pbe0_with_vibrations": 5.33}, "cations": {"Ta": {"anions_around": 5.609, "median_bond_angstrom": 1.988}, "Zn": {"anions_around": 3.933, "median_bond_angstrom": 1.956}}, "largest_force_left_ev_angstrom": 0.034, "structure_from_learned_potential": {"lattice_angstrom": [[11.496, 0.0, 0.0], [0.0, 11.496, 0.0], [0.0, 0.0, 11.496]], "sites_fractional": [["O", 0.096, 0.7369, 0.1205], ["Zn", 0.4268, 0.0788, 0.686], ["O", 0.4178, 0.4172, 0.1346], ["O", 0.7338, 0.6117, 0.3842], ["Ta", 0.3576, 0.3533, 0.5053], ["Ta", 0.1614, 0.67, 0.9839], ["Ta", 0.3957, 0.0813, 0.1069], ["Ta", 0.8501, 0.237, 0.5172], ["Ta", 0.4265, 0.8881, 0.4318], ["Ta", 0.5236, 0.5478, 0.1473], ["O", 0.3321, 0.6559, 0.0161], ["O", 0.1971, 0.2981, 0.9106], ["O", 0.1938, 0.8385, 0.9242], ["O", 0.4192, 0.2781, 0.64], ["O", 0.8797, 0.9139, 0.9534], ["O", 0.3267, 0.1726, 0.2212], ["O", 0.7021, 0.3117, 0.8975], ["Ta", 0.8379, 0.3716, 0.7776], ["O", 0.8859, 0.3368, 0.1191], ["O", 0.6028, 0.7091, 0.1822], ["O", 0.6768, 0.2241, 0.2], ["O", 0.3196, 0.9686, 0.3477], ["O", 0.2365, 0.5976, 0.828], ["Ta", 0.729, 0.0803, 0.146], ["O", 0.7552, 0.1074, 0.9892], ["N", 0.9832, 0.1867, 0.5924], ["O", 0.8663, 0.0621, 0.2307], ["O", 0.2496, 0.2313, 0.4691], ["O", 0.0653, 0.0781, 0.3687], ["N", 0.66, 0.4605, 0.1813], ["O", 0.7299, 0.3691, 0.44], ["O", 0.4616, 0.6824, 0.7667], ["Zn", 0.0132, 0.0335, 0.647], ["Zn", 0.1199, 0.2677, 0.5782], ["Zn", 0.794, 0.551, 0.2212], ["O", 0.0181, 0.6732, 0.8923], ["O", 0.1339, 0.3033, 0.1832], ["N", 0.4046, 0.4187, 0.8464], ["O", 0.5989, 0.8591, 0.9558], ["Zn", 0.4424, 0.3435, 0.985], ["O", 0.1703, 0.6557, 0.3284], ["Ta", 0.3098, 0.6015, 0.3916], ["O", 0.3432, 0.7511, 0.468], ["O", 0.4653, 0.1874, 0.0129], ["O", 0.3464, 0.5284, 0.5416], ["O", 0.2833, 0.1377, 0.7622], ["O", 0.7547, 0.5126, 0.7968], ["Zn", 0.619, 0.3428, 0.312], ["Ta", 0.9441, 0.0654, 0.9044], ["O", 0.7224, 0.9028, 0.1516], ["Zn", 0.0963, 0.428, 0.9082], ["Ta", 0.7717, 0.8521, 0.8174], ["Ta", 0.5593, 0.8616, 0.1128], ["O", 0.2587, 0.0691, 0.0055], ["O", 0.8125, 0.093, 0.4522], ["Ta", 0.6712, 0.771, 0.3515], ["Zn", 0.1488, 0.2083, 0.0422], ["O", 0.0035, 0.8644, 0.2889], ["Ta", 0.2986, 0.3045, 0.7703], ["O", 0.0195, 0.1084, 0.035], ["O", 0.6223, 0.5403, 0.5935], ["Zn", 0.2966, 0.3458, 0.2284], ["Zn", 0.8451, 0.8007, 0.066], ["O", 0.1307, 0.5203, 0.0377], ["N", 0.9681, 0.4621, 0.8163], ["O", 0.7424, 0.2285, 0.6733], ["Zn", 0.2003, 0.553, 0.6678], ["Ta", 0.2254, 0.982, 0.8639], ["O", 0.9568, 0.6898, 0.4238], ["O", 0.7871, 0.7085, 0.9141], ["Ta", 0.9889, 0.3607, 0.2359], ["O", 0.4325, 0.6011, 0.2865], ["N", 0.0686, 0.0167, 0.8022], ["O", 0.4017, 0.9075, 0.0957], ["Ta", 0.7002, 0.1587, 0.8172], ["Ta", 0.8883, 0.6228, 0.8048], ["Zn", 0.4947, 0.8476, 0.8195], ["Ta", 0.3991, 0.5836, 0.879], ["Ta", 0.9339, 0.9932, 0.3706], ["Ta", 0.0199, 0.7039, 0.2641], ["O", 0.5416, 0.8777, 0.3044], ["O", 0.9389, 0.2975, 0.377], ["O", 0.899, 0.2182, 0.8437], ["O", 0.5565, 0.1039, 0.7922], ["Ta", 0.9746, 0.7481, 0.5733], ["O", 0.9729, 0.5202, 0.2603], ["O", 0.5804, 0.7675, 0.485], ["Zn", 0.5716, 0.6933, 0.6383], ["O", 0.7947, 0.0201, 0.7822], ["N", 0.2061, 0.3838, 0.6593], ["O", 0.1117, 0.6853, 0.6189], ["O", 0.788, 0.8668, 0.3881], ["Ta", 0.7561, 0.5126, 0.5213], ["O", 0.537, 0.5735, 0.988], ["O", 0.8578, 0.398, 0.6097], ["O", 0.6382, 0.826, 0.7258], ["O", 0.4539, 0.9857, 0.5526], ["Zn", 0.2288, 0.1063, 0.3584], ["O", 0.5601, 0.0357, 0.1502], ["O", 0.9848, 0.9134, 0.531], ["Zn", 0.7235, 0.343, 0.0657], ["O", 0.8634, 0.6975, 0.1883], ["O", 0.2661, 0.4387, 0.363], ["O", 0.4775, 0.3362, 0.402], ["O", 0.866, 0.6133, 0.6153], ["O", 0.3615, 0.9338, 0.7864], ["N", 0.8879, 0.7896, 0.7246]]}, "structure_after_r2scan": {"lattice_angstrom": [[11.588, -0.05, 0.233], [-0.05, 11.376, 0.232], [0.233, 0.232, 11.335]], "sites_fractional": [["O", 0.0908, 0.7329, 0.1436], ["Zn", 0.4335, 0.0859, 0.6823], ["O", 0.4348, 0.4099, 0.1192], ["O", 0.7065, 0.6239, 0.3677], ["Ta", 0.3731, 0.3399, 0.4956], ["Ta", 0.1515, 0.6812, 0.995], ["Ta", 0.3917, 0.0787, 0.0977], ["Ta", 0.8848, 0.2768, 0.4683], ["Ta", 0.4145, 0.879, 0.4386], ["Ta", 0.5248, 0.5496, 0.1346], ["O", 0.3095, 0.6438, 0.0235], ["O", 0.1828, 0.2999, 0.8976], ["O", 0.1741, 0.8318, 0.9261], ["O", 0.4237, 0.2666, 0.6416], ["O", 0.8754, 0.9043, 0.9621], ["O", 0.3361, 0.1635, 0.2231], ["O", 0.6502, 0.2882, 0.9418], ["Ta", 0.8948, 0.3525, 0.74], ["O", 0.905, 0.3452, 0.0906], ["O", 0.5945, 0.7121, 0.1719], ["O", 0.6994, 0.2187, 0.2174], ["O", 0.305, 0.9567, 0.3573], ["O", 0.2142, 0.5921, 0.8416], ["Ta", 0.7321, 0.0745, 0.1576], ["O", 0.7691, 0.1054, 0.999], ["N", 0.9758, 0.2311, 0.6127], ["O", 0.8685, 0.0363, 0.2354], ["O", 0.2571, 0.2159, 0.4781], ["O", 0.0658, 0.0718, 0.3668], ["N", 0.666, 0.4673, 0.1684], ["O", 0.7546, 0.3835, 0.4217], ["O", 0.4476, 0.688, 0.7572], ["Zn", 0.9881, 0.0636, 0.6603], ["Zn", 0.131, 0.2749, 0.575], ["Zn", 0.785, 0.5713, 0.2133], ["O", 0.9948, 0.6609, 0.9305], ["O", 0.1524, 0.2964, 0.1663], ["N", 0.4012, 0.4238, 0.8444], ["O", 0.6111, 0.8702, 0.9498], ["Zn", 0.4931, 0.3421, 0.9614], ["O", 0.1517, 0.6218, 0.3515], ["Ta", 0.3117, 0.5867, 0.3881], ["O", 0.3322, 0.7338, 0.4651], ["O", 0.4228, 0.188, 0.9826], ["O", 0.3904, 0.5103, 0.5132], ["O", 0.2834, 0.135, 0.7708], ["O", 0.7896, 0.4715, 0.8125], ["Zn", 0.6329, 0.3493, 0.307], ["Ta", 0.9398, 0.0593, 0.9172], ["O", 0.7034, 0.9025, 0.1882], ["Zn", 0.0984, 0.4418, 0.9092], ["Ta", 0.7707, 0.8515, 0.8236], ["Ta", 0.5564, 0.8666, 0.1068], ["O", 0.243, 0.0519, 0.0147], ["O", 0.8348, 0.1218, 0.4503], ["Ta", 0.6682, 0.7901, 0.3419], ["Zn", 0.1474, 0.1973, 0.0339], ["O", 0.0095, 0.832, 0.377], ["Ta", 0.3018, 0.3094, 0.77], ["O", 0.0143, 0.0983, 0.0457], ["O", 0.6424, 0.5463, 0.5927], ["Zn", 0.309, 0.3372, 0.2137], ["Zn", 0.892, 0.7568, 0.043], ["O", 0.1006, 0.5052, 0.0657], ["N", 0.0037, 0.4804, 0.777], ["O", 0.7421, 0.2675, 0.7038], ["Zn", 0.1449, 0.5443, 0.6833], ["Ta", 0.2225, 0.9891, 0.8634], ["O", 0.9123, 0.6461, 0.4428], ["O", 0.7766, 0.695, 0.9157], ["Ta", 0.02, 0.395, 0.1796], ["O", 0.4168, 0.5998, 0.2621], ["N", 0.066, 0.0244, 0.8066], ["O", 0.401, 0.9028, 0.0873], ["Ta", 0.6961, 0.1684, 0.8309], ["Ta", 0.8831, 0.6119, 0.8077], ["Zn", 0.5024, 0.8534, 0.8088], ["Ta", 0.3832, 0.586, 0.8749], ["Ta", 0.9308, 0.993, 0.3864], ["Ta", 0.0133, 0.6885, 0.2935], ["O", 0.5226, 0.8824, 0.3008], ["O", 0.9851, 0.3149, 0.3438], ["O", 0.9048, 0.226, 0.8549], ["O", 0.5646, 0.1014, 0.7865], ["Ta", 0.9542, 0.7609, 0.5676], ["O", 0.9529, 0.5284, 0.2548], ["O", 0.5689, 0.7745, 0.4796], ["Zn", 0.5728, 0.6912, 0.6336], ["O", 0.797, 0.0268, 0.791], ["N", 0.2237, 0.3933, 0.6495], ["O", 0.0869, 0.6924, 0.608], ["O", 0.7841, 0.8699, 0.4101], ["Ta", 0.7733, 0.5372, 0.5042], ["O", 0.5225, 0.5923, 0.9742], ["O", 0.8838, 0.4205, 0.5738], ["O", 0.6468, 0.8202, 0.7241], ["O", 0.4393, 0.9746, 0.5615], ["Zn", 0.2284, 0.1025, 0.3606], ["O", 0.5595, 0.0479, 0.1243], ["O", 0.9554, 0.9383, 0.5582], ["Zn", 0.7386, 0.3462, 0.0683], ["O", 0.8632, 0.7239, 0.2052], ["O", 0.2767, 0.4194, 0.3583], ["O", 0.4947, 0.3117, 0.3946], ["O", 0.8433, 0.6278, 0.6364], ["O", 0.3608, 0.9284, 0.8041], ["N", 0.8952, 0.7918, 0.7357]]}, "run_times": ["r²SCAN and HSE06 on the channel's crystal in our DFT code (8 atoms): 44 s on 16 vCPUs (Intel Xeon).", "melt, quench and vibrations of the glass with PET-MAD, 6 runs (107 atoms): 2,557 to 2,796 s each on 4 vCPUs (AMD EPYC).", "r²SCAN relaxation of the glass in our DFT code, 6 runs (107 atoms): 301 to 805 s each on 16 vCPUs (AMD EPYC, Intel Xeon).", "levels of the glass in our DFT code, once with HSE06 and twice with dielectric-dependent PBE0, 6 runs (107 atoms): 282 to 691 s each on 16 vCPUs (AMD EPYC, Intel Xeon).", "melt and quench of the insulator on the channel with PET-MAD, 10 runs (235 atoms): 1,018 to 1,513 s each on 16 vCPUs (AMD EPYC).", "r²SCAN relaxation of the stack in our DFT code, 10 runs (235 atoms): 242 to 558 s each on 16 vCPUs (AMD EPYC, Intel Xeon)."]}